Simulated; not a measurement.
{"formula": "Cs2WO4", "space_group": "Pnma", "property": "orbital make-up of the electronic states", "method": {"name": "r²SCAN, with Löwdin's projections of the states", "program": "our DFT code", "known_error": "In our tests on 61 crystals, our DFT code and VASP agreed within 0.05 eV on a centre and 1 point on a share nine times in ten, but another choice of orbitals often changes a share by 10 to 60% of itself, and typically moves a centre by 0.1 eV, or by 0.3 for an early metal's d and 0.7 for a metal's p."}, "notes": ["Our DFT code projects the states on free atoms' orbitals, made orthogonal by Löwdin's method, and our own script averages over energy, so counts and shares are approximate.", "A shell's centre is the mean energy of the middle 80% of its filled states, over all its element's atoms, and its marks are the means around their 10% and 90% points. Its count includes its share of the bonds, so a formally empty shell has one too.", "What a shell has below the lowest energy that is counted, as in the 2s bands of N, O and F, is left out, so its count can be short.", "Energies are from the valence-band top, and states are counted down to −12 eV, or −17 for Cs 5p. A shell may have gaps between its marks, so its centre is a mean and needn't be a level. Weight in a distant band can pull a mark far out, and the centre too.", "The shares of the highest filled and the lowest empty state are means over any states that are degenerate with them. Those within 0.3 eV can differ, since a flatter band nearby can outweigh that state.", "The empty d shell of Cs isn't projected on, so the other atoms' shares take in part of that weight.", "These states are calculated without spin–orbit coupling, which would split Cs 5p and W 5d.", "The remaining notes are on the crystal's structure and ground state.", "In a wide-gap oxide of Ti, V, Nb, Ta, Mo or W, the gap in r²SCAN is typically 0 to 15% below the measured edge of absorption, by our tests."], "caution": "Some of these results are doubtful; see the notes after them.", "structure": {"cell": {"a": 8.555, "b": 6.575, "c": 11.686}, "sites": [["Cs", "4c", 0.0084, 0.25, 0.208], ["Cs", "4c", 0.3298, 0.25, 0.9163], ["W", "4c", 0.2767, 0.25, 0.5784], ["O", "4c", 0.2056, 0.25, 0.4348], ["O", "4c", 0.4845, 0.25, 0.5792], ["O", "8d", 0.2056, 0.0281, 0.6489]], "relaxed_in": "r²SCAN", "starting_structure": "a calculated one from the Materials Project"}, "values": {"filled_shells": {"Cs 5p": {"electrons_per_atom": 5.9, "centre_eV": -5.86, "lower_mark_eV": -6.3, "upper_mark_eV": -4.9}, "W 5d": {"electrons_per_atom": 3.3, "centre_eV": -2.74, "lower_mark_eV": -3.3, "upper_mark_eV": -2.6}, "O 2p": {"electrons_per_atom": 4.9, "centre_eV": -1.25, "lower_mark_eV": -2.9, "upper_mark_eV": -0.1}}, "shares_within_0.3_eV_of_the_valence_band_top_percent": {"O 2p": 98, "the rest": 2}, "shares_within_0.3_eV_of_the_conduction_band_bottom_percent": {"W 5d": 36, "O 2p": 21, "the rest": 43}, "shares_of_the_highest_filled_state_percent": {"O 2p": 98, "the rest": 2}, "shares_of_the_lowest_empty_state_percent": {"O 2p": 1, "the rest": 99}}, "ground_state": {"method": "r²SCAN", "program": "our DFT code", "energy_above_hull_meV_per_atom": 0, "magnetic_order": "none"}, "notes_on_the_results": {"notes": ["The highest energy at which Cs 5p holds most of the states is −5.26 eV, and the next band begins 2.20 eV above that.", "The rest of the states lies in shells that aren't named, such as most elements' outer s, or in no orbital, as between the atoms. At the conduction-band bottom it is so large that the named shells are a poor description. Most metals' empty p shells aren't projected on, so their neighbours' counts and shares take in part of that weight."]}, "run_times": {"this_property": ["Our DFT code, r²SCAN single point with density of states (28 atoms, 36 k-points, 315-point k-mesh for the density of states): 46 s on 16 vCPUs (AMD EPYC)."]}}